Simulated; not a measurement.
{"formula": "Ga2S3", "space_group": "Cm", "property": "large polarons", "method": {"name": "r²SCAN+rVV10, by Fröhlich's model and Feynman's solution of it, from the band masses, the Born charges and the vibrations at Γ, with the response to a field in r²SCAN", "program": "dft", "known_error": "In our tests on six simple semiconductors and halides, the electrons' coupling lay within 20% of the value that follows from measurements in five (listed by Devreese, arXiv:cond-mat/0004497) and was half of it in CuCl (whose measured phonon we took from memory), and holes, edges of d or f bands and compounds of Pb, Bi or Po weren't tested."}, "notes": ["Masses are in electron masses, at the polar phonons' energy from each band edge, and α is the Fröhlich coupling. The model leaves out short-range forces, which can trap a carrier whatever its α.", "Here k is in the reciprocal vectors of the cell that is given.", "The remaining notes are on the crystal's structure and ground state.", "The gap in r²SCAN+rVV10 is typically 20 to 30% too narrow, by our tests."], "caution": "The crystal's structure or ground state is in some doubt; see the notes after the results.", "values": {"electron_frohlich_coupling": 0.965, "electron_polaron_binding_meV": 33, "electron_polaron_mass_m_e": 0.42, "hole_frohlich_coupling": 2.26, "hole_polaron_binding_meV": 81, "hole_polaron_mass_m_e": 2.9, "mean_longitudinal_polar_phonon_meV": 33}, "structure": {"cell": {"a": 15.758, "b": 3.666, "c": 8.907, "beta": 114.42}, "sites": [["Ga", "2a", 0, 0, 0], ["Ga", "2a", 0.0603, 0, 0.418], ["Ga", "2a", 0.296, 0, 0.6751], ["Ga", "2a", 0.6419, 0, 0.8133], ["S", "2a", 0.1999, 0, 0.4146], ["S", "2a", 0.2399, 0, 0.8783], ["S", "2a", 0.5289, 0, 0.5553], ["S", "2a", 0.5967, 0, 0.0264], ["S", "2a", 0.8942, 0, 0.7275], ["S", "2a", 0.9368, 0, 0.1767]], "relaxed_in": "r²SCAN+rVV10", "starting_structure": "a calculated one from the Alexandria database"}, "ground_state": {"method": "r²SCAN+rVV10", "program": "dft", "energy_above_hull_meV_per_atom": 21, "magnetic_order": "none"}, "notes_on_the_results": {"notes": ["ε∞ is 4.93 and ε₀ is 8.13, and 1/ε∞ − 1/ε₀, as a mean over directions, is 0.0780. The longitudinal polar modes that screen most lie between 11 and 54 meV. One mean stands for them only roughly.", "Electrons, at Γ: the conductivity mass is 0.35, and α uses ⟨√m⟩² = 0.36. Summed over the polar modes, α is 0.96, and with a mean phonon of 33 meV the length √(ħ/2mω) is 17.9 Å. The polaron is bound by 32.5 meV, and its mass is 0.42. With the band's anisotropy, the coupling adds to the polaron's mass, to first order, as α = 1.07 would in a round band. Another valley at the zone-boundary point k = (1, 0, 0), 0.11 eV further from the gap, is left out.", "Holes, at Γ: the conductivity mass is 1.2, and α uses ⟨√m⟩² = 2.3. Summed over the polar modes, α is 2.26, and with a mean phonon of 35 meV the length √(ħ/2mω) is 6.9 Å. The polaron is bound by 81.0 meV, and its mass is 2.9. With the band's anisotropy, the coupling adds to the polaron's mass, to first order, as α = 4.24 would in a round band. By direction and band, the masses run from about 0.41 to 65 or more, so one mass stands for them only roughly. Many carriers would lie further from the edge than the band was followed, so the conductivity mass and the polaron's mass are rough.", "Each band within 0.12 eV of an edge is calculated out to 0.4 Å⁻¹ from it, and interpolated smoothly between the calculated directions. The conductivity mass is from the carriers' mean squared speed in those bands, by Boltzmann's weights. Their kT is set to two fifths of the phonons' energy, so that a parabolic band's current would be carried at that energy.", "For the coupling and the range of masses, a band is taken as a parabola in each direction, which understates α and the polaron's mass where it flattens further out. Where it doesn't reach the phonons' energy, the parabola is fitted where it comes nearest to that, and is rough. In the coupling, a split-off band counts by its Boltzmann factor at 300 K, or is left out if it's over 0.04 eV away and flat in some direction. A polaron's mass is the conductivity mass times the factor that Feynman's whole solution gives for the ellipsoid that best fits its band.", "The remaining notes are on the crystal's structure and ground state.", "The crystal lies 21 meV per atom above another structure of this formula, a measured one (COD 8101056) in space group Cc."]}, "run_times": {"this_property": ["r²SCAN+rVV10 finite-difference Γ-point phonons with their ground state (10 atoms, 81 k-points): 88 s on 16 vCPUs (AMD EPYC).", "r²SCAN DFPT permittivity and Born charges with their ground state (10 atoms, 81 k-points, further k-points of its own for the field's response): 31 s on 16 vCPUs (AMD EPYC).", "r²SCAN+rVV10 single point with band energies (10 atoms, 60 k-points, bands at 105 k-points): 9 s on 16 vCPUs (AMD EPYC).", "r²SCAN+rVV10 single point with band energies, 3 runs (10 atoms, 60 k-points, bands at 5 k-points): 6 to 11 s each on 4 vCPUs (AMD EPYC), summing to 24 s.", "Together these used 36 vCPU-minutes."]}}